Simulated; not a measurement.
{"formula": "Th(SO4)2·9H2O", "space_group": "P2_1/m", "property": "band gap", "method": {"name": "HSE06, without phonons or spin–orbit coupling, but for the values that name the coupling", "program": "dft", "known_error": "In our tests on crystals of molecules or rare-gas atoms, HSE06's gap was 2 to 4.6 eV narrower than our G₀W₀'s and 3.8 narrower than one measured band gap, though 0.3 above one edge of absorption."}, "notes": ["The change that spin–orbit coupling makes to the gap is from HSE06 made self-consistent with it.", "Coordinates of k are in the reciprocal axes of the conventional cell."], "structure": {"cell": {"a": 7.271, "b": 12.293, "c": 7.775, "beta": 100.03}, "sites": [["Th", "2e", 0.2385, 0.25, 0.2135], ["H", "4f", 0.0309, 0.6056, 0.6057], ["H", "4f", -0.001, 0.1198, 0.9051], ["H", "4f", 0.2058, 0.6231, 0.3547], ["H", "4f", 0.169, 0.0576, 0.4596], ["H", "4f", 0.1869, 0.6853, 0.8795], ["H", "4f", 0.1841, 0.0506, 0.9694], ["H", "4f", 0.3031, 0.5986, 0.1996], ["H", "4f", 0.4361, 0.1862, 0.5835], ["H", "4f", 0.4438, 0.1861, 0.9156], ["S", "4f", 0.3843, 0.5309, 0.7433], ["O", "2e", 0.4406, 0.25, 0.5089], ["O", "2e", 0.4516, 0.25, 0.9918], ["O", "2e", 0.891, 0.25, 0.1522], ["O", "4f", 0.1027, 0.1204, 0.4003], ["O", "4f", 0.1164, 0.1161, -0.0053], ["O", "4f", 0.1862, 0.6241, 0.2285], ["O", "4f", 0.2518, 0.5578, 0.5813], ["O", "4f", 0.3011, 0.5593, 0.8975], ["O", "4f", 0.44, 0.0935, 0.2538], ["O", "4f", 0.4291, 0.0863, 0.745]], "relaxed_in": "r²SCAN+rVV10", "starting_structure": "a measured one from the Crystallography Open Database"}, "values": {"band_gap_eV": 7.46, "gap_type": "direct", "valence_top_at": "zone-boundary point k = (0.5, 0, 0)", "conduction_bottom_at": "zone-boundary point k = (0.5, 0, 0)", "least_direct_gap_eV": 7.46, "band_gap_with_spin_orbit_eV": 7.41, "least_direct_gap_with_spin_orbit_eV": 7.41}, "ground_state": {"method": "r²SCAN+rVV10", "program": "dft", "energy_above_hull_meV_per_atom": 0, "band_gap_eV": 5.7, "band_gap_with_spin_orbit_eV": 5.62, "magnetic_order": "none"}, "run_times": {"this_property": ["HSE06 single point with band energies, 2 runs (76 atoms, 8 k-points): 41 s (bands at 2 k-points) and 86 s (bands at 6 k-points) on 32 vCPUs (Intel Xeon).", "HSE06+SOC single point with band energies (76 atoms, 8 k-points, bands at 2 k-points): 4.8 min on 32 vCPUs (Intel Xeon).", "Together these used 3.7 vCPU-hours."]}}